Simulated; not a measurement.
{"formula": "CsAmSe2", "space_group": "R-3m", "property": "Bader charges", "method": {"name": "r²SCAN+rVV10, with Bader's analysis of the density", "program": "our DFT code", "known_error": "In our tests on over 100 crystals, our DFT code's and VASP's mean charges of an element differed by 0.01 e in the median, and by about 0.3 e at most, in perchlorates, where our DFT code's match a calculation with all the electrons."}, "notes": ["A Bader charge is not an oxidation state: in a salt it's usually smaller, and in an alloy it also counts how the atoms share the space.", "Our own script averages the atoms' charges, and gives any maximum of the density on a bond between two like atoms of a non-metal or metalloid to those atoms.", "Electrons between the atoms, as in an electride, count as an atom's unless the density has a maximum there.", "The values leave out spin–orbit coupling.", "The remaining notes are on the crystal's structure and ground state.", "Nearly all the compounds of Am from which the hull is built are copies of like elements' compounds, so a missing competing phase is likelier than usual.", "A partly filled 5f shell has several states in r²SCAN, and a calculation can end in one that is up to 0.1 eV per atom above the lowest, with another gap and another ranking of the magnetic orders. In our tests against measurement, r²SCAN bound trivalent americium too weakly, by about 0.8 eV for each Am atom, and tetravalent by 0.4. So it can make americium divalent where it really isn't.", "The ground state's moments on americium are the spins alone, without the orbital moments that spin–orbit coupling brings. In trivalent americium, the usual kind, the orbital moment cancels the spin, so americium may really have no moment.", "r²SCAN puts the filled 5f levels of americium too high and the empty ones too low, which can close a gap, and then makes its magnetic order unreliable.", "r²SCAN+rVV10 can give a metal moments that are too large, or that the real one lacks, and can choose the wrong order."], "caution": "The crystal's structure or ground state is in some doubt; see the notes after the results.", "structure": {"cell": {"a": 4.347, "c": 24.666}, "sites": [["Cs", "3a", 0, 0, 0], ["Am", "3b", 0, 0, 0.5], ["Se", "6c", 0, 0, 0.2286]], "relaxed_in": "r²SCAN+rVV10", "starting_structure": "a guess, made by putting other elements into another crystal's structure, with its cell estimated from like compounds, by learned potentials and a fit to DFT's volumes"}, "values": {"mean_charges_e": {"Cs": 0.77, "Am": 1.66, "Se": -1.21}, "mean_basin_volumes_Å3": {"Cs": 38.2, "Am": 21.8, "Se": 37.3}}, "ground_state": {"method": "r²SCAN+rVV10", "program": "our DFT code", "energy_above_hull_meV_per_atom": 0, "magnetic_order": "ferromagnetic", "kind_of_order_is_decided_in_this_method": false}, "notes_on_the_results": {"notes": ["The remaining notes are on the crystal's structure and ground state.", "The magnetic order is undecided, since the lowest states are too close to rank with confidence."]}, "run_times": {"this_property": ["Our DFT code, r²SCAN+rVV10 single point with Bader charges (4 atoms, 2,048 k-points, spin-polarised): 34 s on 16 vCPUs (AMD EPYC)."]}}